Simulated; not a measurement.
{"film": "Ru", "face": "Ru(10-11)", "precursor": "Ru(CH2CHCHCH2)(PhEt)", "co_reactants": ["O2"], "abbreviations": {"PhEt": "ethylbenzene, C8H10"}, "about": "A calculated cycle of thermal atomic layer deposition (ALD), in growth on one face of the film itself, so it says nothing of nucleation on another material. Its values are calculated, and use a measurement only where they say so. The precursor and the process may never have been tried, and volatility wasn't calculated. * marks an adsorbed species, (g) a gas and (s) a solid. Formulas show which atoms are joined, and no multiple bonds.", "caveat": "In rev-vdW-DF2's tests of this slab with Cl, CO and an adatom, a finer k-mesh than the energies' moved an energy of adsorption by up to 0.02 eV (1.0%), a wider cell (where the site was the same) by 0.008 eV (0.4%), and more held layers by 0.09 eV (4.8%), where the percentages are of those energies' mean size.", "series": ["Thermal ALD on Ru(10-11) with O2, in which the metal's precursor changes", "Thermal ALD on Ru(10-11) from Ru(CH2CHCHCH2)(PhEt), in which the co-reactant changes", "Thermal ALD from Ru(CH2CHCHCH2)(PhEt) and O2, in which the film or its face changes"], "conditions": "Ru(CH2CHCHCH2)(PhEt) at 10 Pa for 2 s, then O2 at 100 Pa for 10 s, each followed by 5 s in vacuum.", "method": {"slab": "The slab was cut from the crystal at rev-vdW-DF2's lattice (a = 2.711, c = 4.276 Å), and is 6.5 Å thick, with its lowest 50% of atoms held. In rev-vdW-DF2 its surface energy is 10% above that of the lowest face that was tried, (0001).", "dft": "Plane-wave PAW DFT in our DFT code. Each adsorbed fragment and each step was calculated alone on a slab about 11 to 14 Å wide. Learned potentials proposed poses and paths, and rev-vdW-DF2 gave the structures and the adsorbates' harmonic vibrations. r²SCAN+rVV10, optB88-vdW and RPBE are single points on those. optB88-vdW is close kin to rev-vdW-DF2, so their agreement shows little. RPBE has no dispersion, and can leave a molecule unbound on those structures, which acts as a false barrier to its landing, so its kinetics means little for bulky precursors.", "network": "The steps were listed by rule: the loss of each ligand, the scissions of small fragments, chosen transfers of H and of ligands, and the ways to volatile products. A step outside that list may be faster. A metal complex or silane that any of our cycles doses is taken only in the pose in which it lands, even where a step makes it on the face. Some have a form that is lower by 0.2 to about 2 eV, so such a step can be far too slow. A larger ligand breaks down only by the one or two routes that a rough search with the learned potential PET-MAD found easiest, and takes H in one order. That choice matters: for one Ru precursor, adding other cycles' carbon fragments cut the growth 7 to 600 times, and the precursor's own deposition thousands of times.", "rates": "Harmonic transition-state theory, on the adsorbates' own modes less a saddle's lowest, with those under 50 cm⁻¹ raised to that, and ideal gases with their full entropy. There's no tunnelling, and equivalent paths count once. Diffusion and a molecule's landing in its adsorbed state are assumed to have no barrier. An atom joins or leaves a solid, with no barrier, as a bare adatom. On a flat face a lone one usually lies well above the solid, so the last ligand may leave more easily at a real step or island. A metal atom can also do so with one of the face's O, as at a kink, and in a further run with one halogen. Either can give etching, which may or may not be real. Where DFT's layers of a compound film's own elements, or of Al or Zn, gather into islands, atoms also pass straight between those and the solids, which can speed etching as well as growth, though a step's values are a lone adatom's. Other atoms first have to leave theirs.", "simulation": "Our own mean-field rate equations, with 15 sites a nm² and nothing fitted to measurements, ran from the clean face for up to 100 cycles. Residues can go on building up for thousands, so even a growth that isn't marked as still changing may later fall, or stop. By-products never return, one with a metal, Si or B but no C or H leaves no faster than its vapour pressure in that functional allows (where it isn't also a reactant, and the calculated solids and 100 Pa of O2 can make it up; RPBE's is often many powers of ten above the others', and can give false etching), and the face keeps its structure. In a cycle, residues stay on top and block the face, and a solid that their chemical potentials favour is only noted. The precursor was also run by itself, on the steps that all its cycles on this face share, and once more with its metal's carbides, nitrides, oxides and phosphides free to grow and one atomic layer of the film within reach. Any carbon of its own can also become graphite, with no barrier, in a third such run, and in no other. In those three its own O, and its N except on a nitride, are crowded as its other fragments are. No other solid has a surface of its own, so the model can miss the growth of an oxide that ends a real window. The cycles ended sooner only where they repeated exactly, or were very slow to integrate. Any others are marked as still changing if their deposit varied by over 5% plus 0.005 atoms a nm² in the last 30, unless they swing. A swing's mean can depend on the time steps. Bare foreign adatoms that are under 1e-20 a site name no solid, unless the face also holds islands of them, or bare carbon chains.", "crowding": "A fragment's binding weakens as in DFT's layers of it, or of one with the same two or more atoms other than H, and steeply beyond the densest, which a small cell can make too sharp for a large ligand. Any other, and NH3, is raised by the layer's spreading pressure times its van der Waals footprint, and if it's volatile by at most its binding. Any attraction in DFT's layers is left out, unless single atoms gather into islands. A gas with a calculated vapour pressure counts as volatile above 1e-4 Pa, a sharp switch that can itself start or stop the growth. Only this cycle's own layers lend their curves, so another cycle on this face may crowd the same fragment differently. A molecule that may lie on top of the layer takes almost no room, so one that evaporates slowly can pile up past a layer. A metal complex's saddle is raised as its reactants are, and any other by the mean of its two sides. There are no hydrogen bonds between unlike species, so NH3 and H2O are hindered too much. In 5678 of our rev-vdW-DF2 calculations of a fragment or a saddle in a layer of another, made after this rule was chosen, the mean rise was 0.52 eV, and 0.80 eV by this rule, whose mean error was 0.50 eV (77% of the rises' mean size). 40% of those layers were of O, CO, Cl or F, and 75% on pure metals. A full layer can jam, since a step's products need their whole size in it, which can give a false lack of growth. Growth can be very sensitive to those sizes: making one residue 7% smaller cut one cycle's a hundredfold, and giving fragments that differ only in H their own sizes, in place of one, moved some onsets by over 200 K, in several functionals alike. The model also assumes that H crowds only H, that bare metal atoms crowd only each other, that a co-reactant's own O, N, halogen, Si, B, Al or Zn species crowd only each other (but for O beside a halide or oxide precursor), and that all the rest crowd each other. In DFT's layers those groups do crowd each other. The assumption stands in for a real layer's defects and for reactions on top of it, so the groups' amounts can add up to more than a real face holds. One further run has a single group. Where a layer was calculated in two cells, and its lone fragment binds more strongly in the wider one than in the narrower, that gain is left out, as is any smaller repulsion. Here an adsorbed metal atom with two or more O and nothing else is crowded as those O are, since by its footprint it would take the place of a layer of O. DFT's few cells of such oxides among O crowd them less than that, so their escape may be underestimated."}, "checks_against_measurements": ["This model missed our pass mark against published processes (70% of each outcome right, and temperatures within 50 K, better than guessing their median and 75% in order). So did an earlier version, whose cases guided its changes. It ran at its own doses, on flat faces, and is fitted to no case, but wasn't built blind to any. Growth counted, self-limited or not, at any temperature that the paper tried, unless one foreign solid stayed favoured. The figures are rev-vdW-DF2's. Its new cases are too few for a pass. Of 6 processes that grew the metal, it grew it in 3, but all of those are just old cases with one more dose. In 6 that grew an oxide or a nitride, it grew no metal, but nothing else either. For 7 precursors, its temperatures of decomposition were a mean 219 K from the published ones (42% of the absolute temperature; +162 K with its sign), or 120 K (23%; +40 K) if their carbon can become graphite, against 85 K for guessing their median. Many of the published ones are only upper bounds, and one is disputed. On the old cases, which are no test of the changes, it grew the metal in 19 of the 24 that did (RPBE in 4, and rev-vdW-DF2 in 2 if every adsorbate crowds every other), and wrongly in 3 of the 11 that didn't. It was off by 78 K (16%; +58 K) in 18 lowest reported temperatures of growth, against 47 K for guessing, and by 267 K (50%; +255 K) in 8 of decomposition, or 126 K (24%; +37 K) with graphite, against 86 K. Temperatures outside 50 to 650 °C count as those ends, and without graphite 9 of the 15 precursors didn't decompose below 650 °C. Most of the processes that grew the metal burn the ligands of Ru, Rh or Ir, and none confirms the model's growth from a chloride, or of a silicide or an aluminide.", "The model also missed our pass mark on published processes for Co, Cu, Ni, Pt, W and four nitrides, with no silicide or aluminide among them. They were listed beforehand, but the model was then changed after runs on closely related cycles, and a few weren't calculated. In rev-vdW-DF2 it grew the metal in 13 of 15 that did (7 if every adsorbate crowds every other, and 4 in RPBE), though two of those were only a Cu precursor's own decomposition. The count stayed at 13 until more of nitrogen's steps were added, which made it 14, but that came after these results had been seen, so the gain is no test. It grew the metal in just 2 of 12 more that had been set aside as poorer tests. It grew a conducting nitride in 2 of 10 that did, and only from 450 °C. Of 28 that gave an oxide, another nitride or nothing, it wrongly grew the conductor in 11 (4 with that crowding), and nothing in 14. With O₂ or O₃ as the only co-reactant, all 12 processes of Co, Cu, Ni and W really gave oxides, but it gave the metal in 7. It was off by a mean 122 K (23% of the absolute temperature; +89 K with its sign) in 11 lowest reported temperatures of growth, most of all on the nitrides, against 79 K for guessing their median. In 11 temperatures of decomposition, many only bounds and none on Cu or Ni, it was off by 264 K (51%; +264 K), or 135 K (26%; +84 K) with graphite, against 66 K. Those figures count as 650 °C the 2 that didn't grow below that, and the 7 that didn't decompose (1 with graphite).", "Against the tabulated enthalpies of 26 whole reactions of 12 precursors (halides, carbonyls and RuO₄), for each molecule of precursor, the mean absolute error was 1.57 eV (47% of the mean size) in rev-vdW-DF2, 1.59 (47%) in r²SCAN+rVV10, 1.94 (57%) in optB88-vdW and 1.76 (52%) in RPBE. Every one was too far uphill in every method, so the methods' spread doesn't show this error. VASP repeated three of them in all but RPBE, and was a further 0.05 to 0.36 eV uphill (2% to 13% of the error). In rev-vdW-DF2, 93 differences between them of over 0.3 eV (5.1 on average) were 15% off, and 95% had the right sign. So rev-vdW-DF2 missed our pass mark (0.5 eV and 15%). For 3 that burn two precursors' ligands, the mean absolute error was 5.53 eV (8.9% of the mean size) in rev-vdW-DF2, 4.46 (7.1%) in r²SCAN+rVV10, 5.67 (9.1%) in optB88-vdW and 4.88 (7.8%) in RPBE. So rev-vdW-DF2 missed our pass mark (the same).", "Against 15 barriers of small molecules on Ru, Rh, Ir and NiAl, derived from measurements (three are those of functionals that match molecular beams, one of them RPBE), the mean absolute error was 0.41 eV (46% of the mean size) in rev-vdW-DF2, 0.50 (55%) in r²SCAN+rVV10, 0.35 (39%) in optB88-vdW and 0.16 (18%) in RPBE. On average rev-vdW-DF2 put the 7 from the gas 0.56 eV (77%) too low, the 5 splittings on the surface 0.29 eV (31%) too low and the 3 recombinations 0.28 eV (22%) too high. In rev-vdW-DF2, 29 differences between them of over 0.2 eV (0.87 on average) were 58% off, and 86% had the right sign. So rev-vdW-DF2 missed our pass mark (0.2 eV and 25%, with differences under 50% off and 85% right in sign). RPBE met it. Trends between faces are barely tested. No measured case had a halogen, a precursor or a large ligand, or was on Mo or a silicide.", "Against 9 binding energies of H, O and small molecules on Ru, Rh and Ir, derived from measurements, the mean absolute error was 0.33 eV (29% of the mean size) in rev-vdW-DF2, 0.49 (43%) in r²SCAN+rVV10, 0.33 (29%) in optB88-vdW and 0.29 (25%) in RPBE. In rev-vdW-DF2, all of them were too strong. RPBE's error is mostly that of NH₃ and two alkanes, which it binds too weakly or not at all. In rev-vdW-DF2, 7 differences between them of over 0.2 eV (0.61 on average) were 25% off, and 100% had the right sign. So rev-vdW-DF2 missed our pass mark (0.2 eV and 25%, with differences under 50% off and 85% right in sign). Trends between faces are barely tested. No measured case had a halogen, a precursor or a large ligand, or was on Mo or a compound."], "this_network": {"fragments": 116, "steps": {"with a saddle": 197, "with no saddle on their lowest proposed path": 3, "with an estimated top": 2}, "layers": 12}, "how_steps_are_given": "All are for the bare face, and count from reactants that lie apart, so crowding changes them. A rate is the constant times each reactant's coverage, and a landing's is for one site at its dose's pressure. The bonds and the prefactor are rev-vdW-DF2's, and the prefactor goes with the electronic barrier at 300 °C. The lists of fastest steps rank only scissions, chosen transfers and desorption, and not additions or most other reverse steps, which may be faster.", "cycle": {"simulation": "rev-vdW-DF2's at 300 °C", "outcome": "self-limited growth", "its last cycle's balance for each Ru atom, to two figures, without traces but with side reactions, which an endless supply of gas can make huge": "Ru(CH2CHCHCH2)(PhEt)(g) + 9.2 O2(g) → Ru(s) + 0.21 PhEt(g) + 0.22 cyclo[C(CHCH2)CHCHCHCHCH](g) + 7.5 CO2(g) + 0.9 CO(g) + 3.6 H2(g) + 2.4 H2O(g)", "doubt": "For its gases to leave at 300 °C, the model's crowding has to weaken their binding: cyclo[C(CHCH2)CHCHCHCHCH]'s by at least 1.7 eV. On a real face they may stay, or react in another way.", "route": "One closed route along that cycle's net flows, for one unit of Ru. Others run beside it, so its net reaction needn't be the balance.", "net": {"reaction": "Ru(CH2CHCHCH2)(PhEt)(g) + 13 O2(g) → Ru(s) + 12 CO2(g) + 6 H2(g) + 2 H2O(g)", "electronic energy, and free energy at 200, 300 and 400 °C with each gas at 1 bar, in eV": {"rev-vdW-DF2": [-52.34, -56.29, -56.97, -57.66], "r²SCAN+rVV10": [-51.3, -55.25, -55.93, -56.62], "optB88-vdW": [-52.57, -56.53, -57.2, -57.9], "RPBE": [-51.78, -55.73, -56.4, -57.1]}, "agreement": "The functionals agree on the sign at 300 °C, where they differ by up to 1.27 eV, or 2% of its mean size.", "by_other_methods": {"about": "Enthalpy at 298 K, partly from measurement. The gases and the solid's free atoms are in each method, in Gaussians, with rev-vdW-DF2's vibrations. It has no spin–orbit coupling, whose lowering of a heavy atom would put deposition further downhill. No rate or simulation uses it. Against the tabulated enthalpies of 12 reductions of gaseous halides and oxides by H₂, the mean absolute error was 0.46 eV (20% of the mean size) in ωB97M-V, 0.55 (23%) in ωB97M(2) and 0.35 (15%) in CCSD(T). So ωB97M-V missed our pass mark (0.5 eV and 15%). On the 26 reactions by which the slabs' methods were checked, the mean absolute error was 0.72 eV (21% of the mean size) in ωB97M-V, 0.85 (25%) in ωB97M(2) and 0.32 (9.4%) in CCSD(T). On the 3 that burn ligands, the mean absolute error was 1.68 eV (2.7% of the mean size) in ωB97M-V, 1.68 (2.7%) in ωB97M(2) and 0.32 (2.1%) in CCSD(T) (on the 1 that gave a value). No scored case had Rh or Ir.", "enthalpy_at_25_°C_eV": {"CCSD(T)": -55.59, "ωB97M-V": -55.04, "ωB97M(2)": -54.62}}}, "doses": [{"dose": "Ru(CH2CHCHCH2)(PhEt)", "sum": "Ru(CH2CHCHCH2)(PhEt)(g) → Ru(s) + CCHC(C)CHC* + 2 CCHC* + 6 H2(g)", "steps": [{"step": "Ru(CH2CHCHCH2)(PhEt)(g) → Ru(CH2CHCHCH2)(PhEt)*", "rev-vdW-DF2": [-5.04, 0.0, 3.7, 3.7, 3.6], "r²SCAN+rVV10": [-5.69, 0.0, 3.7, 3.7, 3.6], "optB88-vdW": [-4.84, 0.0, 3.7, 3.7, 3.6], "RPBE": [-1.96, 0.0, 3.7, 3.7, 3.6]}, {"step": "Ru(CH2CHCHCH2)(PhEt)* → Ru(cyclo[C(CHCH3)CHCHCHCHCH])(CH2CHCHCH2)* + H*", "rev-vdW-DF2": [-0.62, 0.59, 7.8, 8.6, 9.2], "r²SCAN+rVV10": [-0.71, 0.61, 7.6, 8.5, 9.1], "optB88-vdW": [-0.6, 0.69, 6.8, 7.8, 8.5], "RPBE": [-0.4, 0.88, 4.8, 6.1, 7.1], "bonds_at_the_saddle": "C–H 1.53 Å", "log10_prefactor": 13.8}, {"step": "Ru(cyclo[C(CHCH3)CHCHCHCHCH])(CH2CHCHCH2)* → Ru(CH2CHCHCH2)* + cyclo[C(CHCH3)CHCHCHCHCH]*", "note": "Its lowest proposed path only rose, with no saddle, so the barrier is a lower bound for that path.", "rev-vdW-DF2": [-0.36, 0.14, 11.5, 11.8, 11.9], "r²SCAN+rVV10": [-0.37, 0.11, 11.8, 12.0, 12.1], "optB88-vdW": [-0.39, 0.16, 11.3, 11.5, 11.7], "RPBE": [-0.47, 0.19, 11.0, 11.3, 11.5], "log10_prefactor": 13.0}, {"step": "cyclo[C(CHCH3)CHCHCHCHCH]* → cyclo[C(CHCH2)CHCHCHCHCH]* + H*", "rev-vdW-DF2": [-0.55, 0.36, 10.5, 10.9, 11.2], "r²SCAN+rVV10": [-0.67, 0.34, 10.7, 11.0, 11.3], "optB88-vdW": [-0.42, 0.51, 8.9, 9.6, 10.1], "RPBE": [-0.34, 0.54, 8.6, 9.4, 9.9], "bonds_at_the_saddle": "C–H 1.44 Å", "log10_prefactor": 14.1}, {"step": "cyclo[C(CHCH2)CHCHCHCHCH]* → cyclo[C(CHCH)CHCHCHCHCH]* + H*", "rev-vdW-DF2": [-0.22, 0.42, 9.8, 10.4, 10.8], "r²SCAN+rVV10": [-0.27, 0.43, 9.7, 10.3, 10.7], "optB88-vdW": [-0.16, 0.46, 9.3, 10.0, 10.5], "RPBE": [-0.16, 0.47, 9.3, 10.0, 10.4], "bonds_at_the_saddle": "C–H 1.63 Å", "log10_prefactor": 14.1}, {"step": "cyclo[C(CHCH)CHCHCHCHCH]* → cyclo[C(CHC)CHCHCHCHCH]* + H*", "rev-vdW-DF2": [-0.43, 0.38, 10.2, 10.7, 11.1], "r²SCAN+rVV10": [-0.52, 0.37, 10.3, 10.8, 11.2], "optB88-vdW": [-0.27, 0.48, 9.1, 9.8, 10.3], "RPBE": [-0.34, 0.47, 9.2, 9.9, 10.4], "bonds_at_the_saddle": "C–H 1.57 Å", "log10_prefactor": 14.0}, {"step": "cyclo[C(CHC)CHCHCHCHCH]* → cyclo[C(CHC)CHCCHCHCH]* + H*", "rev-vdW-DF2": [0.23, 0.83, 6.1, 7.4, 8.2], "r²SCAN+rVV10": [0.18, 0.85, 5.9, 7.2, 8.1], "optB88-vdW": [0.36, 0.96, 4.8, 6.3, 7.3], "RPBE": [0.39, 1.01, 4.3, 5.8, 6.9], "bonds_at_the_saddle": "C–H 1.64 Å", "log10_prefactor": 14.7}, {"step": "cyclo[C(CHC)CHCCHCHCH]* → cyclo[C(CHC)CCCHCHCH]* + H*", "rev-vdW-DF2": [-0.19, 0.62, 7.6, 8.6, 9.3], "r²SCAN+rVV10": [-0.26, 0.63, 7.5, 8.5, 9.3], "optB88-vdW": [-0.15, 0.65, 7.3, 8.4, 9.1], "RPBE": [-0.17, 0.65, 7.3, 8.4, 9.1], "bonds_at_the_saddle": "C–H 1.53 Å", "log10_prefactor": 14.1}, {"step": "cyclo[C(CHC)CCCHCHCH]* → CCHCHCHC(C)CHC*", "rev-vdW-DF2": [-0.38, 1.23, 0.9, 3.1, 4.7], "r²SCAN+rVV10": [-0.47, 1.34, -0.3, 2.2, 3.9], "optB88-vdW": [-0.25, 1.09, 2.3, 4.3, 5.7], "RPBE": [-0.36, 0.73, 6.2, 7.5, 8.5], "bonds_at_the_saddle": "C–C 2.37 Å", "log10_prefactor": 13.9}, {"step": "CCHCHCHC(C)CHC* → CCHC(C)CHCCHC* + H*", "rev-vdW-DF2": [-0.43, 0.83, 5.9, 7.2, 8.1], "r²SCAN+rVV10": [-0.49, 0.88, 5.4, 6.8, 7.8], "optB88-vdW": [-0.35, 0.95, 4.6, 6.1, 7.2], "RPBE": [-0.38, 0.92, 4.9, 6.4, 7.5], "bonds_at_the_saddle": "C–H 1.53 Å", "log10_prefactor": 14.5}, {"step": "CCHC(C)CHCCHC* → CCHC(C)CHC* + CHC*", "rev-vdW-DF2": [-0.15, 0.94, 4.0, 5.7, 6.9], "r²SCAN+rVV10": [-0.25, 0.93, 4.1, 5.7, 6.9], "optB88-vdW": [-0.07, 1.0, 3.3, 5.1, 6.4], "RPBE": [-0.14, 1.03, 3.0, 4.9, 6.2], "bonds_at_the_saddle": "C–C 1.93 Å", "log10_prefactor": 13.9}, {"step": "Ru(CH2CHCHCH2)* → Ru(CH2CHCHCH)* + H*", "rev-vdW-DF2": [-0.37, 0.3, 11.0, 11.3, 11.5], "r²SCAN+rVV10": [-0.49, 0.25, 11.5, 11.7, 11.9], "optB88-vdW": [-0.19, 0.47, 9.2, 9.8, 10.2], "RPBE": [-0.26, 0.42, 9.8, 10.3, 10.6], "bonds_at_the_saddle": "C–H 1.52 Å", "log10_prefactor": 14.0}, {"step": "Ru(CH2CHCHCH)* → Ru* + CH2CHCHCH*", "rev-vdW-DF2": [-0.13, 0.71, 5.4, 6.7, 7.6], "r²SCAN+rVV10": [-0.1, 0.78, 4.7, 6.1, 7.1], "optB88-vdW": [-0.13, 0.72, 5.3, 6.6, 7.5], "RPBE": [0.06, 0.94, 3.0, 4.7, 5.9], "bonds_at_the_saddle": "Ru–C 2.93 Å", "log10_prefactor": 12.9}, {"step": "CH2CHCHCH* → CH2CHCHC* + H*", "rev-vdW-DF2": [-0.67, 0.22, 11.6, 11.8, 12.0], "r²SCAN+rVV10": [-0.75, 0.22, 11.6, 11.9, 12.0], "optB88-vdW": [-0.57, 0.26, 11.2, 11.5, 11.7], "RPBE": [-0.61, 0.24, 11.4, 11.7, 11.9], "bonds_at_the_saddle": "C–H 1.59 Å", "log10_prefactor": 13.8}, {"step": "CH2CHCHC* → CHCHCHC* + H*", "rev-vdW-DF2": [-0.44, 0.37, 10.1, 10.7, 11.1], "r²SCAN+rVV10": [-0.5, 0.4, 9.8, 10.4, 10.9], "optB88-vdW": [-0.34, 0.41, 9.7, 10.3, 10.8], "RPBE": [-0.35, 0.39, 9.9, 10.5, 10.9], "bonds_at_the_saddle": "C–H 1.65 Å", "log10_prefactor": 13.9}, {"step": "CHCHCHC* → CHCHC* + CH*", "rev-vdW-DF2": [-0.5, 0.75, 5.3, 6.7, 7.6], "r²SCAN+rVV10": [-0.63, 0.78, 5.1, 6.5, 7.5], "optB88-vdW": [-0.41, 0.79, 4.9, 6.4, 7.4], "RPBE": [-0.47, 0.77, 5.2, 6.5, 7.5], "bonds_at_the_saddle": "C–C 1.90 Å", "log10_prefactor": 13.3}, {"step": "CHCHC* → CHC* + CH*", "rev-vdW-DF2": [-0.67, 0.54, 7.8, 8.7, 9.4], "r²SCAN+rVV10": [-0.75, 0.58, 7.4, 8.4, 9.1], "optB88-vdW": [-0.62, 0.59, 7.3, 8.3, 9.0], "RPBE": [-0.63, 0.58, 7.4, 8.4, 9.1], "bonds_at_the_saddle": "C–C 1.81 Å", "log10_prefactor": 13.5}, {"step": "CH* → C* + H*", "times": "2", "rev-vdW-DF2": [-0.12, 0.9, 5.1, 6.6, 7.6], "r²SCAN+rVV10": [-0.23, 0.88, 5.3, 6.8, 7.8], "optB88-vdW": [-0.03, 1.01, 4.0, 5.7, 6.8], "RPBE": [-0.03, 0.97, 4.4, 6.0, 7.1], "bonds_at_the_saddle": "C–H 1.47 Å", "log10_prefactor": 14.5}, {"step": "CHC* + C* → CCHC*", "times": "2", "rev-vdW-DF2": [0.81, 1.11, 1.0, 3.1, 4.5], "r²SCAN+rVV10": [0.95, 1.25, -0.5, 1.8, 3.5], "optB88-vdW": [0.78, 1.1, 1.1, 3.2, 4.6], "RPBE": [0.77, 1.09, 1.3, 3.3, 4.7], "bonds_at_the_saddle": "C–C 1.91 Å", "log10_prefactor": 12.8}, {"step": "2 H* → H2*, with no saddle by assumption", "times": "6", "note": "Many starts of H2* fell apart as they relaxed on the learned potential PET-MAD, so the simulation lets it split and rejoin with no saddle, beside any path that has one. DFT didn't test that.", "reaction_energy_eV": {"rev-vdW-DF2": 0.81, "r²SCAN+rVV10": 0.92, "optB88-vdW": 0.74, "RPBE": 0.74}}, {"step": "H2* → H2(g)", "times": "6", "rev-vdW-DF2": [0.53, 0.53, 9.0, 9.9, 10.5], "r²SCAN+rVV10": [0.68, 0.68, 7.4, 8.6, 9.4], "optB88-vdW": [0.47, 0.47, 9.6, 10.4, 10.9], "RPBE": [0.32, 0.32, 11.3, 11.8, 12.1], "log10_prefactor": 14.6}, {"step": "Ru* → Ru(s)", "reaction_energy_eV": {"rev-vdW-DF2": -0.82, "r²SCAN+rVV10": -0.86, "optB88-vdW": -0.75, "RPBE": -0.7}}]}, {"dose": "O2", "sum": "CCHC(C)CHC* + 2 CCHC* + 13 O2(g) → 12 CO2(g) + 2 H2O(g)", "steps": [{"step": "CCHC* → CHC* + C*", "times": "2", "rev-vdW-DF2": [-0.81, 0.31, 10.1, 10.6, 11.0], "r²SCAN+rVV10": [-0.95, 0.3, 10.1, 10.7, 11.1], "optB88-vdW": [-0.78, 0.31, 10.0, 10.6, 11.0], "RPBE": [-0.77, 0.32, 10.0, 10.5, 10.9], "bonds_at_the_saddle": "C–C 1.91 Å", "log10_prefactor": 13.3}, {"step": "O2(g) → O2*", "times": "13", "rev-vdW-DF2": [-2.42, 0.0, 5.2, 5.1, 5.1], "r²SCAN+rVV10": [-2.37, 0.0, 5.2, 5.1, 5.1], "optB88-vdW": [-2.47, 0.0, 5.2, 5.1, 5.1], "RPBE": [-1.76, 0.0, 5.2, 5.1, 5.1]}, {"step": "O2* → 2 O*, with no saddle by assumption", "times": "13", "note": "Many starts of O2* fell apart as they relaxed on the learned potential PET-MAD, so the simulation lets it split and rejoin with no saddle, beside any path that has one. DFT didn't test that.", "reaction_energy_eV": {"rev-vdW-DF2": -3.86, "r²SCAN+rVV10": -4.11, "optB88-vdW": -3.81, "RPBE": -3.61}}, {"step": "CCHC(C)CHC* + O* → CCHC(C)CH(C)O*", "rev-vdW-DF2": [1.68, 1.92, -7.4, -3.8, -1.3], "r²SCAN+rVV10": [1.8, 2.1, -9.3, -5.4, -2.7], "optB88-vdW": [1.68, 1.91, -7.2, -3.7, -1.2], "RPBE": [1.71, 1.96, -7.8, -4.2, -1.6], "bonds_at_the_saddle": "C–O 1.86 Å", "log10_prefactor": 13.1}, {"step": "CCHC(C)CH(C)O* → CCHC(C)CHO* + C*", "rev-vdW-DF2": [-1.04, 0.5, 8.4, 9.3, 9.9], "r²SCAN+rVV10": [-1.2, 0.5, 8.4, 9.3, 9.9], "optB88-vdW": [-1.08, 0.47, 8.7, 9.5, 10.1], "RPBE": [-1.21, 0.44, 9.0, 9.8, 10.4], "bonds_at_the_saddle": "C–C 2.01 Å", "log10_prefactor": 13.7}, {"step": "CCHC(C)CHO* → CCHC(C)CO* + H*", "rev-vdW-DF2": [0.07, 0.78, 6.7, 7.9, 8.7], "r²SCAN+rVV10": [0.04, 0.79, 6.6, 7.8, 8.6], "optB88-vdW": [0.19, 0.91, 5.3, 6.8, 7.7], "RPBE": [0.06, 0.93, 5.1, 6.5, 7.6], "bonds_at_the_saddle": "C–H 1.60 Å", "log10_prefactor": 14.7}, {"step": "CCHC(C)CO* → CCHCC* + CO*", "rev-vdW-DF2": [-0.64, 0.56, 8.1, 9.1, 9.8], "r²SCAN+rVV10": [-0.75, 0.56, 8.0, 9.0, 9.7], "optB88-vdW": [-0.61, 0.51, 8.6, 9.5, 10.1], "RPBE": [-0.61, 0.52, 8.5, 9.4, 10.1], "bonds_at_the_saddle": "C–C 2.12 Å", "log10_prefactor": 14.0}, {"step": "CCHCC* + O* → CCHC(C)O*", "rev-vdW-DF2": [0.5, 1.64, -4.3, -1.3, 0.9], "r²SCAN+rVV10": [0.61, 1.81, -6.1, -2.7, -0.4], "optB88-vdW": [0.47, 1.64, -4.3, -1.2, 0.9], "RPBE": [0.21, 1.72, -5.1, -1.9, 0.3], "bonds_at_the_saddle": "C–O 2.01 Å", "log10_prefactor": 13.2}, {"step": "CCHC(C)O* → CCO* + CHC*", "rev-vdW-DF2": [-0.35, 0.76, 6.0, 7.4, 8.3], "r²SCAN+rVV10": [-0.42, 0.8, 5.6, 7.0, 8.0], "optB88-vdW": [-0.35, 0.75, 6.0, 7.4, 8.3], "RPBE": [-0.38, 0.81, 5.4, 6.9, 7.9], "bonds_at_the_saddle": "C–C 2.05 Å", "log10_prefactor": 14.0}, {"step": "CCO* → CO* + C*", "rev-vdW-DF2": [-0.98, 0.49, 8.1, 8.9, 9.5], "r²SCAN+rVV10": [-1.14, 0.44, 8.6, 9.3, 9.8], "optB88-vdW": [-0.84, 0.61, 6.8, 7.8, 8.6], "RPBE": [-0.78, 0.59, 7.0, 8.0, 8.7], "bonds_at_the_saddle": "C–C 1.67 Å", "log10_prefactor": 13.2}, {"step": "CHC* + O* → CHCO*", "times": "3", "rev-vdW-DF2": [0.94, 1.72, -5.5, -2.3, -0.1], "r²SCAN+rVV10": [0.98, 1.86, -7.0, -3.6, -1.1], "optB88-vdW": [0.91, 1.64, -4.6, -1.6, 0.6], "RPBE": [0.93, 1.72, -5.6, -2.4, -0.1], "bonds_at_the_saddle": "C–O 1.89 Å", "log10_prefactor": 12.8}, {"step": "CHCO* → CO* + CH*", "times": "3", "rev-vdW-DF2": [-1.21, 0.44, 8.9, 9.8, 10.3], "r²SCAN+rVV10": [-1.23, 0.53, 8.0, 9.0, 9.6], "optB88-vdW": [-1.2, 0.41, 9.2, 10.0, 10.5], "RPBE": [-1.37, 0.18, 11.7, 12.1, 12.3], "bonds_at_the_saddle": "C–C 1.73 Å", "log10_prefactor": 13.6}, {"step": "CH* + O* → HCO*", "times": "3", "rev-vdW-DF2": [1.33, 1.9, -7.3, -3.7, -1.2], "r²SCAN+rVV10": [1.44, 2.04, -8.8, -5.0, -2.3], "optB88-vdW": [1.26, 1.81, -6.4, -3.0, -0.6], "RPBE": [1.3, 1.89, -7.3, -3.7, -1.2], "bonds_at_the_saddle": "C–O 1.90 Å", "log10_prefactor": 12.9}, {"step": "HCO* → CO* + H*", "times": "3", "rev-vdW-DF2": [-0.67, 0.53, 9.0, 9.8, 10.4], "r²SCAN+rVV10": [-0.71, 0.48, 9.5, 10.3, 10.8], "optB88-vdW": [-0.6, 0.59, 8.3, 9.2, 9.9], "RPBE": [-0.81, 0.52, 9.1, 9.9, 10.5], "bonds_at_the_saddle": "C–H 1.49 Å", "log10_prefactor": 14.5}, {"step": "C* + O* → CO*", "times": "4", "rev-vdW-DF2": [0.78, 2.29, -10.9, -6.7, -3.7], "r²SCAN+rVV10": [0.95, 2.45, -12.6, -8.1, -4.9], "optB88-vdW": [0.69, 2.28, -10.8, -6.6, -3.6], "RPBE": [0.52, 2.25, -10.5, -6.4, -3.4], "bonds_at_the_saddle": "C–O 1.76 Å", "log10_prefactor": 13.4}, {"step": "CO* + O* → CO2*", "times": "12", "rev-vdW-DF2": [1.28, 1.52, -3.3, -0.5, 1.5], "r²SCAN+rVV10": [1.24, 1.58, -4.0, -1.0, 1.0], "optB88-vdW": [1.27, 1.46, -2.7, 0.1, 2.0], "RPBE": [1.4, 1.51, -3.2, -0.4, 1.6], "bonds_at_the_saddle": "C–O 1.68 Å", "log10_prefactor": 12.9}, {"step": "CO2* → CO2(g)", "times": "12", "rev-vdW-DF2": [0.86, 0.86, 7.4, 9.0, 10.1], "r²SCAN+rVV10": [1.14, 1.14, 4.4, 6.5, 8.0], "optB88-vdW": [0.79, 0.79, 8.1, 9.6, 10.6], "RPBE": [-0.15, 0.0, 13.0, 13.1, 13.1], "log10_prefactor": 16.5}, {"step": "H* + O* → OH*", "times": "4", "rev-vdW-DF2": [0.59, 1.33, -0.3, 2.1, 3.8], "r²SCAN+rVV10": [0.61, 1.43, -1.4, 1.2, 3.0], "optB88-vdW": [0.55, 1.32, -0.2, 2.1, 3.8], "RPBE": [0.6, 1.34, -0.4, 2.0, 3.7], "bonds_at_the_saddle": "O–H 1.35 Å", "log10_prefactor": 13.8}, {"step": "2 OH* → H2O* + O*", "times": "2", "rev-vdW-DF2": [0.23, 0.61, 6.4, 7.5, 8.3], "r²SCAN+rVV10": [0.36, 0.72, 5.2, 6.5, 7.4], "optB88-vdW": [0.21, 0.56, 6.9, 7.9, 8.6], "RPBE": [-0.07, 0.46, 8.0, 8.8, 9.4], "bonds_at_the_saddle": "O–H 1.05 Å, H–O 1.48 Å", "log10_prefactor": 12.8}, {"step": "H2O* → H2O(g)", "times": "2", "rev-vdW-DF2": [0.65, 0.65, 8.6, 9.6, 10.3], "r²SCAN+rVV10": [0.78, 0.78, 7.3, 8.5, 9.4], "optB88-vdW": [0.66, 0.66, 8.5, 9.6, 10.2], "RPBE": [0.26, 0.26, 12.8, 13.1, 13.1], "log10_prefactor": 15.4}]}]}, "competing_reactions": {"fastest_steps_of_each_reactant_and_ligand": {"Ru(CH2CHCHCH2)(PhEt)*": [{"step": "Ru(CH2CHCHCH2)(PhEt)* → Ru(PhEt)* + CH2CHCHCH2*", "rev-vdW-DF2": [-0.1, 0.12, 11.3, 11.6, 11.8], "r²SCAN+rVV10": [-0.11, 0.11, 11.4, 11.7, 11.9], "optB88-vdW": [-0.18, 0.1, 11.5, 11.7, 11.9], "RPBE": [-0.62, 0.12, 11.3, 11.6, 11.8], "bonds_at_the_saddle": "Ru–C 2.69 Å", "log10_prefactor": 12.7}, {"step": "Ru(CH2CHCHCH2)(PhEt)* → Ru(CH2CHCHCH2)* + PhEt*", "rev-vdW-DF2": [-0.35, 0.12, 11.3, 11.5, 11.6], "r²SCAN+rVV10": [-0.39, 0.07, 11.9, 12.0, 12.0], "optB88-vdW": [-0.35, 0.18, 10.7, 11.0, 11.2], "RPBE": [-0.36, 0.3, 9.4, 9.9, 10.3], "bonds_at_the_saddle": "Ru–C 2.57 Å", "log10_prefactor": 12.6}, {"step": "Ru(CH2CHCHCH2)(PhEt)* → Ru(CH2CHCHCH)(PhEt)* + H*", "rev-vdW-DF2": [-0.06, 0.34, 10.6, 11.0, 11.3], "r²SCAN+rVV10": [-0.11, 0.34, 10.5, 11.0, 11.3], "optB88-vdW": [-0.01, 0.4, 9.9, 10.5, 10.9], "RPBE": [-0.01, 0.39, 10.0, 10.5, 10.9], "bonds_at_the_saddle": "C–H 1.64 Å", "log10_prefactor": 14.0}, {"step": "Ru(CH2CHCHCH2)(PhEt)* → Ru(CH2CHCHCH2)(PhEt)(g)", "rev-vdW-DF2": [5.04, 5.04, -36.2, -26.6, -19.9], "r²SCAN+rVV10": [5.69, 5.69, -43.1, -32.3, -24.8], "optB88-vdW": [4.84, 4.84, -34.0, -24.9, -18.5], "RPBE": [1.96, 1.96, -3.3, 0.5, 3.1], "log10_prefactor": 17.7}], "O2*": [{"step": "O2* → 2 O*", "note": "Its lowest proposed path had no saddle. Any further barrier is the height of a pose on that path over the lowest one.", "rev-vdW-DF2": [-3.86, 0.0, 13.0, 13.1, 13.1], "r²SCAN+rVV10": [-4.11, 0.0, 13.0, 13.1, 13.1], "optB88-vdW": [-3.81, 0.0, 13.0, 13.1, 13.1], "RPBE": [-3.61, 0.0, 13.0, 13.1, 13.1], "log10_prefactor": 13.1}, {"step": "O2* → O2(g)", "rev-vdW-DF2": [2.42, 2.42, -9.1, -4.7, -1.7], "r²SCAN+rVV10": [2.37, 2.37, -8.6, -4.3, -1.3], "optB88-vdW": [2.47, 2.47, -9.6, -5.1, -2.0], "RPBE": [1.76, 1.76, -2.1, 1.1, 3.3], "log10_prefactor": 16.6}], "CH2CHCHCH2*": [{"step": "CH2CHCHCH2* → CH2CHCHCH* + H*", "rev-vdW-DF2": [-0.34, 0.3, 10.9, 11.4, 11.6], "r²SCAN+rVV10": [-0.4, 0.31, 10.9, 11.3, 11.6], "optB88-vdW": [-0.28, 0.35, 10.5, 11.0, 11.3], "RPBE": [-0.28, 0.35, 10.5, 11.0, 11.3], "bonds_at_the_saddle": "C–H 1.61 Å", "log10_prefactor": 14.0}, {"step": "CH2CHCHCH2* + O* → CH2CHCHCH* + OH*", "rev-vdW-DF2": [0.25, 1.34, 0.2, 2.5, 4.2], "r²SCAN+rVV10": [0.21, 1.45, -1.0, 1.5, 3.3], "optB88-vdW": [0.27, 1.32, 0.4, 2.7, 4.3], "RPBE": [0.32, 1.31, 0.5, 2.8, 4.4], "bonds_at_the_saddle": "C–H 1.37 Å, H–O 1.36 Å", "log10_prefactor": 14.3}, {"step": "CH2CHCHCH2* → CH2CHCHCH2(g)", "rev-vdW-DF2": [2.75, 2.75, -11.4, -6.2, -2.6], "r²SCAN+rVV10": [3.19, 3.19, -16.0, -10.0, -5.8], "optB88-vdW": [2.52, 2.52, -8.9, -4.1, -0.8], "RPBE": [1.27, 1.27, 4.4, 6.8, 8.5], "log10_prefactor": 18.0}], "PhEt*": [{"step": "PhEt* → cyclo[C(CHCH3)CHCHCHCHCH]* + H*", "rev-vdW-DF2": [-0.63, 0.11, 12.7, 12.8, 12.8], "r²SCAN+rVV10": [-0.69, 0.09, 12.9, 13.0, 13.0], "optB88-vdW": [-0.63, 0.17, 12.0, 12.2, 12.4], "RPBE": [-0.51, 0.22, 11.6, 11.8, 12.0], "bonds_at_the_saddle": "C–H 1.44 Å", "log10_prefactor": 13.7}, {"step": "PhEt* + O* → cyclo[C(CHCH3)CHCHCHCHCH]* + OH*", "rev-vdW-DF2": [-0.04, 1.3, 0.7, 2.9, 4.5], "r²SCAN+rVV10": [-0.09, 1.34, 0.2, 2.5, 4.1], "optB88-vdW": [-0.08, 1.32, 0.4, 2.7, 4.3], "RPBE": [0.09, 1.43, -0.7, 1.7, 3.5], "bonds_at_the_saddle": "C–H 1.48 Å, H–O 1.28 Å", "log10_prefactor": 14.3}, {"step": "PhEt* → PhEt(g)", "rev-vdW-DF2": [2.81, 2.81, -11.5, -6.2, -2.5], "r²SCAN+rVV10": [3.26, 3.26, -16.3, -10.2, -5.9], "optB88-vdW": [2.56, 2.56, -8.8, -4.0, -0.6], "RPBE": [0.59, 0.59, 12.1, 13.1, 13.1], "log10_prefactor": 18.5}]}, "the_precursor_alone": {"gases_given_off_less_taken_up_per_nm2": {"H2(g)": 10, "Ru(CH2CHCHCH2)(PhEt)(g)": -2.0, "cyclo[C(CHCH2)CHCHCHCHCH](g)": 0.57, "CH2CHCHCH2(g)": 0.039, "PhEt(g)": 0.0081}, "left_on_each_nm2": {"CCHC(C)CHC*": 2.6, "CCHC(C)CHCCHC*": 0.42, "C2*": 0.13}, "doubt": "On a real face they may stay, or react in another way.", "one_of_its_routes": "Ru(CH2CHCHCH2)(PhEt)(g) → Ru(s) + cyclo[C(CHCH2)CHCHCHCHCH](g) + 2/3 CCHC(C)CHC* + 10/3 H2(g)", "steps": [{"step": "Ru(CH2CHCHCH2)(PhEt)(g) → Ru(CH2CHCHCH2)(PhEt)*", "values": "as above"}, {"step": "Ru(CH2CHCHCH2)(PhEt)* → Ru(cyclo[C(CHCH3)CHCHCHCHCH])(CH2CHCHCH2)* + H*", "values": "as above"}, {"step": "Ru(cyclo[C(CHCH3)CHCHCHCHCH])(CH2CHCHCH2)* → Ru(CH2CHCHCH2)* + cyclo[C(CHCH3)CHCHCHCHCH]*", "values": "as above"}, {"step": "cyclo[C(CHCH3)CHCHCHCHCH]* → cyclo[C(CHCH2)CHCHCHCHCH]* + H*", "values": "as above"}, {"step": "cyclo[C(CHCH2)CHCHCHCHCH]* → cyclo[C(CHCH2)CHCHCHCHCH](g)", "rev-vdW-DF2": [4.04, 4.04, -23.5, -16.0, -10.7], "r²SCAN+rVV10": [4.58, 4.58, -29.2, -20.6, -14.7], "optB88-vdW": [3.76, 3.76, -20.5, -13.4, -8.5], "RPBE": [1.72, 1.72, 1.2, 4.5, 6.7], "log10_prefactor": 19.6}, {"step": "Ru(CH2CHCHCH2)* → Ru(CH2CHCHCH)* + H*", "values": "as above"}, {"step": "Ru(CH2CHCHCH)* → Ru* + CH2CHCHCH*", "values": "as above"}, {"step": "CH2CHCHCH* → CH2CHCHC* + H*", "values": "as above"}, {"step": "CH2CHCHC* → CHCHCHC* + H*", "values": "as above"}, {"step": "CHCHCHC* → CCHCHC* + H*", "rev-vdW-DF2": [-0.44, 0.45, 9.6, 10.3, 10.8], "r²SCAN+rVV10": [-0.53, 0.48, 9.3, 10.1, 10.6], "optB88-vdW": [-0.38, 0.47, 9.4, 10.1, 10.6], "RPBE": [-0.38, 0.45, 9.7, 10.3, 10.8], "bonds_at_the_saddle": "C–H 1.65 Å", "log10_prefactor": 14.3}, {"step": "CCHCHC* → 2 CHC*", "rev-vdW-DF2": [0.2, 1.47, -1.1, 1.5, 3.4], "r²SCAN+rVV10": [0.11, 1.52, -1.6, 1.1, 3.0], "optB88-vdW": [0.28, 1.5, -1.4, 1.2, 3.1], "RPBE": [0.21, 1.53, -1.7, 1.0, 2.9], "bonds_at_the_saddle": "C–C 2.02 Å", "log10_prefactor": 14.5}, {"step": "CHC* → CH* + C*", "times": "2/3", "rev-vdW-DF2": [-1.05, 0.52, 7.7, 8.6, 9.2], "r²SCAN+rVV10": [-1.2, 0.52, 7.7, 8.6, 9.2], "optB88-vdW": [-0.97, 0.58, 7.0, 8.1, 8.8], "RPBE": [-0.96, 0.55, 7.3, 8.3, 9.0], "bonds_at_the_saddle": "C–C 1.92 Å", "log10_prefactor": 13.2}, {"step": "2 CHC* → CHCCHC*", "times": "2/3", "rev-vdW-DF2": [0.27, 1.19, 0.2, 2.4, 4.0], "r²SCAN+rVV10": [0.38, 1.3, -1.1, 1.4, 3.1], "optB88-vdW": [0.16, 1.1, 1.1, 3.2, 4.6], "RPBE": [0.22, 1.21, -0.1, 2.2, 3.8], "bonds_at_the_saddle": "C–C 2.36 Å", "log10_prefactor": 12.8}, {"step": "CH* → C* + H*", "times": "2/3", "values": "as above"}, {"step": "CHCCHC* + C* → CCHCCHC*", "times": "2/3", "rev-vdW-DF2": [0.76, 1.24, -0.3, 2.0, 3.6], "r²SCAN+rVV10": [0.91, 1.33, -1.2, 1.2, 3.0], "optB88-vdW": [0.72, 1.28, -0.7, 1.7, 3.4], "RPBE": [0.72, 1.27, -0.7, 1.7, 3.4], "bonds_at_the_saddle": "C–C 1.89 Å", "log10_prefactor": 12.9}, {"step": "CCHCCHC* + C* → CCHC(C)CHC*", "times": "2/3", "rev-vdW-DF2": [0.12, 1.79, -5.9, -2.5, -0.2], "r²SCAN+rVV10": [0.23, 2.0, -8.1, -4.4, -1.8], "optB88-vdW": [0.04, 1.71, -5.0, -1.8, 0.4], "RPBE": [0.1, 1.76, -5.5, -2.2, 0.1], "bonds_at_the_saddle": "C–C 2.19 Å", "log10_prefactor": 13.2}, {"step": "2 H* → H2*, with no saddle by assumption", "times": "10/3", "values": "as above"}, {"step": "H2* → H2(g)", "times": "10/3", "values": "as above"}, {"step": "Ru* → Ru(s)", "values": "as above"}]}, "by_thermodynamics": {"about": "Each reactant's most favourable overall reaction by itself or with the film, whatever its rate, among the calculated solids and this network's gases, by rev-vdW-DF2's free energy at 300 °C.", "Ru(CH2CHCHCH2)(PhEt)": {"reaction": "Ru(CH2CHCHCH2)(PhEt)(g) → Ru(s) + 8 C(s) + 4 CH4(g)", "electronic energy, and free energy at 200, 300 and 400 °C with each gas at 1 bar, in eV": {"rev-vdW-DF2": [-5.2, -7.1, -7.46, -7.79], "r²SCAN+rVV10": [-5.33, -7.23, -7.58, -7.92], "optB88-vdW": [-5.32, -7.23, -7.58, -7.91], "RPBE": [-4.37, -6.28, -6.63, -6.97]}, "agreement": "The functionals agree on the sign at 300 °C, where they differ by up to 0.95 eV, or 13% of its mean size."}, "O2": {"reaction": "Ru(s) + O2(g) → RuO2(s)", "electronic energy, and free energy at 200, 300 and 400 °C with each gas at 1 bar, in eV": {"rev-vdW-DF2": [-3.52, -2.56, -2.37, -2.18], "r²SCAN+rVV10": [-3.73, -2.77, -2.58, -2.4], "optB88-vdW": [-3.79, -2.83, -2.64, -2.45], "RPBE": [-2.5, -1.54, -1.35, -1.16]}, "agreement": "The functionals agree on the sign at 300 °C, where they differ by up to 1.29 eV, or 58% of its mean size."}}, "decomposition_in_the_gas": {"method": "Single points in Gaussian bases in our DFT code, on PBE0-D3(BJ) structures, for the single steps that a search with the learned potential OrbMol-v2 found likeliest. Saddles have transition-state theory's rates, and bonds that break without one a ceiling, from rejoining at every collision. The rates are for 10 Pa of the vapour in 100 Pa of N2, and are forward ones alone, so less is lost where the products rejoin. Surfaces, chains and routes of several steps aren't counted, and can be far faster. Against 5 measured rates of silanes' and aluminium alkyls' eliminations at high pressure, the rates were off by a mean factor of 18.1 in ωB97M-V, 19.8 in PBE0-D3(BJ) and 86.0 in r²SCAN-D4. As free-energy barriers, in ωB97M-V, 8 differences between them of over 0.2 eV (0.68 on average) were 29% off, and 100% had the right sign. So ωB97M-V missed our pass mark (tenfold, with differences under 50% off and 85% right in sign). No transition metal's rate was checked, nor the slowing at low pressure. These rates aren't in the simulation.", "Ru(CH2CHCHCH2)(PhEt)": {"fastest_at_400_°C": "Ru(CH2CHCHCH2)(PhEt) → Ru(CH2CHCHCH2) + PhEt", "doubts": ["Some of these results are doubtful; see the notes after them."], "log10 of a ceiling on the calculated channels' forward rate per second at 200, 300 and 400 °C": {"ωB97M-V": [-13.3, -7.5, -3.5], "PBE0-D3(BJ)": [-13.3, -7.5, -3.5], "r²SCAN-D4": [-14.3, -8.4, -4.2], "ωB97M(2)": [-19.7, -12.8, -8.0], "CCSD(T)": [-17.3, -10.8, -6.2]}, "notes_on_the_results": {"doubts": ["ωB97M-V's energy of Ru(CH2CHCHCH2)(PhEt) → Ru(CH2CHCHCH2) + PhEt is 36 kJ/mol below CCSD(T)'s 345 (both electronic), so the main value is unsure.", "The energy of Ru(CH2CHCHCH2)(PhEt) → Ru(CH2CHCHCH2) + PhEt by ωB97M(2) lies 49 kJ/mol outside the other functionals' 309 to 318 (all electronic). Either side may be wrong."]}}, "O2": {"fastest_at_400_°C": "O2 → 2 O", "log10 of a ceiling on the calculated channels' forward rate per second at 200, 300 and 400 °C": {"ωB97M-V": [-48.3, -38.7, -32.0], "PBE0-D3(BJ)": [-49.1, -39.4, -32.5], "r²SCAN-D4": [-51.4, -41.2, -34.1], "ωB97M(2)": [-47.9, -38.4, -31.7], "CCSD(T)": [-45.8, -36.6, -30.2]}}}}, "simulated_growth": {"about": "Simulated every 25 °C. Growth is the metal's atoms a nm² in the last cycle, and counts from 0.15. That deposit may then still be changing, by tenfold or more. What one reactant deposits otherwise is named at about that share, and etching is a net loss of the metal. Such rates assume an endless supply of gas. Self-limited growth needn't be saturated, since the cycle may clear the residues that stop a reactant by itself. A window is where growth is self-limited, the metal's share of the deposit is within 9 at.% of the film's, the precursor doesn't go on depositing with its residues, and no foreign solid is named. One is named only if it's favoured at the end of every dose (in unlimited growth, of the precursor's), among the elements and the incomplete set of compounds, nearly all binary, that were calculated. The face also has to hold over one atom a nm² of each of its foreign elements, even if only in whole ligands, so a solid may be favoured within a window too. Of several, the one that gains most for each of its atoms is named, though another may be more stable. All four functionals put every checked deposition from a halide, a carbonyl or RuO4 too far uphill, by about half of its enthalpy's mean size, so a lack of growth, or etching, may be false even where they agree.", "doubt": "As the precursor lands, a ligand already lets go of much of its hold on the metal, so its binding includes that, and its first barriers aren't those of the whole molecule. Whether a search finds such a form is partly chance, and can make similar precursors' binding differ by over 2 eV. The precursor's carbon has no sink in the model's main runs, so any that stays shuts the face, and limits the growth by assumption. A lack of deposition by the precursor alone, or a window's upper end, is therefore no sign that it's stable. Only bare C atoms and chains become graphite, so any other fragments can jam the face, and delay that by over 100 K. RuO3 leaves as fast as its vapour pressure in the model allows at 625 to 650 °C in r²SCAN+rVV10. That rate is an upper bound, and the pressure can be several powers of ten off, so any etching, onset or end of growth there is unsure. Near or below the simulated amounts of O*, DFT's layers rebuild the face or react, so their saturation is unsure, and a real face may go on reacting. Whether rev-vdW-DF2 has a window rests on which adsorbates are assumed to crowd each other.", "rev-vdW-DF2": {"outcomes": {"50 to 175 °C": "no growth of Ru, with solid RuO2 favoured", "200 to 625 °C": "self-limited growth", "650 °C": "etching"}, "°C": [100, 150, 250, 300, 350], "Ru in a cycle": [0, 0, 1.6, 1.8, 2.3, 3.0, 4.0], "Ru from the precursor alone, with no sink for its carbon": [0.007, 0, 0, 0, 0, 0, 0], "Ru from the precursor alone, if its residues can form solids, and its carbon graphite, with no barrier": [0.007, 0, 0.027, 0.017, 0, 0.023, 4.6], "C left in broken ligands by its first dose": [16, 16, 17, 17, 19, 19, 19], "at_175_°C_where_the_cycles_give_no_growth": {"left_on_each_nm2": {"O*": 15, "CCHCHC*": 0.56}, "most_limiting_step": "Ru(CH2CHCHCH2)* → Ru(CH2CHCHCH)* + H*, in the dose and purge of Ru(CH2CHCHCH2)(PhEt). Its barrier on the bare face is 0.30 eV. Made ten times faster both ways, it raises the growth a few cycles later from 2.7e-05 to 0.00025, the most of 42 tried that pile up no residue."}}, "r²SCAN+rVV10": {"outcomes": {"50 to 175 °C": "no growth of Ru, with solid RuO2 favoured", "200 to 650 °C": "self-limited growth"}, "°C": [100, 150, 250, 300, 350], "Ru in a cycle": [0, 0, 1.1, 1.6, 1.8, 2.1, 2.8], "Ru from the precursor alone, with no sink for its carbon": [0, 0, 0, 0, 0, 0, 0], "Ru from the precursor alone, if its residues can form solids, and its carbon graphite, with no barrier": [0, 0, 0, 0, 0, 0.016], "C left in broken ligands by its first dose": [17, 17, 17, 17, 18, 19, 19], "at_175_°C_where_the_cycles_give_no_growth": {"left_on_each_nm2": {"O*": 15, "CCHCHC*": 1.1, "RuO(PhEt)*": 0.18}, "most_limiting_step": "Ru(CH2CHCHCH2)* → Ru(CH2CHCHCH)* + H*, in the dose and purge of Ru(CH2CHCHCH2)(PhEt). Its barrier on the bare face is 0.25 eV. Made ten times faster both ways, it raises the growth a few cycles later from 5.5e-05 to 0.00045, the most of 42 tried that pile up no residue."}}, "optB88-vdW": {"outcomes": {"50 to 175 °C": "no growth of Ru, with solid RuO2 favoured", "200 to 625 °C": "self-limited growth", "650 °C": "etching"}, "°C": [100, 150, 250, 300, 350], "Ru in a cycle": [0, 0, 1.9, 6.8], "Ru from the precursor alone, with no sink for its carbon": [0.01, 0, 0.0076, 0, 0, 0, 0], "Ru from the precursor alone, if its residues can form solids, and its carbon graphite, with no barrier": [0.01, 0, 0.016, 0, 32], "C left in broken ligands by its first dose": [15, 16, 16, 16, 19, 20, 20], "at_175_°C_where_the_cycles_give_no_growth": {"most_limiting_step": "Ru(PhEt)* → Ru(cyclo[C(CHCH3)CHCHCHCHCH])* + H*, in the dose and purge of Ru(CH2CHCHCH2)(PhEt). Its barrier on the bare face is 0.64 eV. Made ten times faster both ways, it raises the growth a few cycles later from 8.7e-06 to 8.1e-05, the most of 41 tried that pile up no residue."}}, "RPBE": {"outcomes": {"50 to 100 °C": "no growth of Ru, with solid C favoured", "125 to 175 °C": "no growth of Ru, with solid RuO2 favoured", "200 to 425 °C": "self-limited growth", "450 to 650 °C": "etching"}, "°C": [100, 150, 250, 300, 350], "Ru in a cycle": [0, 0], "Ru from the precursor alone, with no sink for its carbon": [0, 0, 0, 0, 0, 0], "Ru from the precursor alone, if its residues can form solids, and its carbon graphite, with no barrier": [0, 60], "C left in broken ligands by its first dose": [8.9], "at_175_°C_where_the_cycles_give_no_growth": {"most_limiting_step": "H* + O* → OH*, in the dose and purge of Ru(CH2CHCHCH2)(PhEt). Its barrier on the bare face is 1.34 eV. Made ten times faster both ways, it raises the growth a few cycles later from 0.025 to 0.053, the most of 40 tried that pile up no residue."}}, "rev-vdW-DF2, if every adsorbate crowds every other": {"50 to 250 °C": "no growth of Ru, with solid C favoured", "275 to 325 °C": "no growth of Ru, with solid RuO2 favoured", "350 to 425 °C": "self-limited growth, with solid C favoured", "450 to 475 °C": "no growth of Ru, with solid RuO2 favoured", "500 °C": "etching, with solid RuO2 favoured", "525 to 650 °C": "etching"}}, "one_simulated_cycle": {"about": "Cycle 3 of rev-vdW-DF2's simulation at 300 °C, on each nm². Only the largest amounts are given.", "doses": [{"dose": "Ru(CH2CHCHCH2)(PhEt)", "gases_given_off_less_taken_up": {"H2(g)": 7.9, "H2O(g)": 3.0, "Ru(CH2CHCHCH2)(PhEt)(g)": -2.3, "CO(g)": 2.0, "CO2(g)": 0.87, "cyclo[C(CHCH2)CHCHCHCHCH](g)": 0.49, "PhEt(g)": 0.48}, "left_after_its_purge": {"O*": 6.3, "CCHC*": 2.6, "CCHC(C)CHC*": 1.3, "C*": 0.53}}, {"dose": "O2", "gases_given_off_less_taken_up": {"O2(g)": -21, "CO2(g)": 16, "H2O(g)": 2.5, "H2(g)": 0.12}, "left_after_its_purge": {"O*": 13}}]}, "simulated_window_up_to_400_°C": {"rev-vdW-DF2": "200 to 400 °C", "r²SCAN+rVV10": "200 to 400 °C", "optB88-vdW": "200 to 400 °C", "rev-vdW-DF2, if every adsorbate crowds every other": "none", "what the precursor's own deposition leaves of each window if its carbon can also become graphite with no barrier": {"rev-vdW-DF2": "200 to 375 °C", "r²SCAN+rVV10": "200 to 400 °C", "optB88-vdW": "200 to 300 °C"}, "caveat": "Within rev-vdW-DF2's window, a long dose of the precursor by itself favours solid C. It might go on decomposing on that solid, which the model can't show, so a real window may end far lower.", "solids_within_a_cycle": "At 300 °C rev-vdW-DF2 favours solid C after Ru(CH2CHCHCH2)(PhEt), by 0.68 eV an atom; and RuO2 after O2, by 0.68 eV an atom. The model keeps such atoms on top, for another dose to remove, so a real film may be less pure, or that solid."}}